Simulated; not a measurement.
{"material": "amorphous Ta₈₄La₁₆ oxide", "nominal_atomic_percent": {"La": 4.79, "O": 70.06, "Ta": 25.15}, "how_its_cells_were_made": "The learned potential PET-MAD-S 1.6 cooled 6 melts of about 100 atoms (starting temperature 4100 to 4500 K) at 90 to 98 K/ps, with its pressure corrected to DFT's, to 45% of their starting temperature, and then to 300 K in a few ps. VASP, in r²SCAN+rVV10 without spin, then relaxed each glass's atoms and volume at 0 K. Springs kept the hot anions from pairing. So fast a quench leaves more disorder than a real glass has, and the composition may really crystallise or unmix.", "cell": "Number 3 of 6. One cell's values scatter about the glass's.", "atoms_in_the_cell": {"La": 5, "O": 70, "Ta": 25}, "structure": {"method": "A learned potential's quench, last relaxed in r²SCAN+rVV10 by our DFT code.", "cubic_cell_side_angstrom": 11.465, "positions_angstrom": {"La": [[0.67, 6.6, 1.76], [7.31, 4.73, 3.95], [9.66, 4.33, 0.23], [3.43, 11.24, 6.3], [3.83, 1.0, 10.21]], "O": [[3.97, 7.4, 10.6], [2.64, 3.73, 5.96], [1.81, 6.89, 8.92], [1.23, 0.64, 6.84], [0.15, 3.85, 1.8], [5.34, 4.76, 2.36], [5.9, 7.37, 8.6], [4.8, 11.15, 8.31], [9.99, 10.25, 10.51], [0.54, 8.7, 0.29], [5.85, 9.46, 10.25], [6.3, 6.53, 5.16], [3.87, 2.6, 8.59], [7.43, 8.13, 3.12], [3.86, 8.73, 7.97], [6.03, 9.77, 1.47], [10.96, 3.09, 6.78], [0.25, 4.28, 4.58], [4.62, 1.84, 6.15], [0.44, 5.24, 11.0], [10.06, 4.47, 9.2], [7.62, 4.82, 8.23], [7.59, 9.84, 8.03], [3.27, 9.02, 1.53], [1.33, 4.42, 8.21], [0.94, 11.11, 10.45], [4.06, 5.41, 7.96], [11.14, 8.26, 6.77], [2.8, 5.83, 1.37], [1.6, 7.97, 3.46], [7.31, 10.32, 4.34], [8.27, 7.9, 10.25], [6.89, 0.42, 6.51], [10.09, 6.77, 0.73], [10.48, 0.99, 8.55], [1.66, 6.39, 5.95], [10.85, 5.67, 7.15], [8.86, 9.19, 1.08], [2.69, 3.11, 2.4], [7.99, 5.48, 1.91], [6.78, 2.44, 4.22], [5.87, 9.35, 6.28], [8.91, 5.35, 5.74], [7.58, 0.39, 1.96], [8.35, 2.73, 6.72], [5.89, 3.96, 6.47], [1.19, 10.34, 2.32], [5.92, 1.05, 11.01], [10.82, 7.16, 4.51], [4.71, 8.49, 3.75], [2.67, 9.01, 5.48], [9.03, 1.41, 11.0], [0.09, 2.04, 11.19], [3.32, 11.07, 3.98], [8.77, 7.06, 7.82], [8.38, 8.46, 5.66], [7.65, 5.43, 10.69], [7.34, 3.28, 0.85], [5.01, 4.53, 11.32], [9.7, 10.58, 3.03], [9.29, 3.33, 3.16], [9.63, 11.23, 6.3], [2.36, 0.63, 0.81], [10.76, 7.35, 9.62], [0.28, 1.38, 2.42], [5.88, 7.2, 0.76], [0.37, 10.03, 4.86], [2.8, 3.13, 11.36], [11.0, 1.35, 4.68], [3.42, 10.07, 10.86]], "Ta": [[9.72, 7.16, 6.1], [4.12, 3.67, 7.15], [0.24, 5.74, 9.26], [1.8, 10.14, 0.41], [11.01, 3.0, 3.43], [1.01, 4.65, 6.36], [6.49, 5.42, 0.77], [10.67, 0.51, 10.3], [0.96, 8.1, 5.34], [1.52, 2.31, 1.04], [11.34, 11.15, 3.48], [3.76, 4.32, 1.31], [3.06, 9.32, 3.49], [5.71, 9.52, 8.34], [3.65, 7.08, 8.82], [10.98, 1.18, 6.69], [9.2, 4.3, 7.39], [7.97, 10.39, 6.22], [6.36, 8.26, 4.69], [7.78, 9.9, 2.38], [6.53, 2.2, 5.96], [7.53, 6.58, 9.09], [7.41, 1.49, 0.49], [4.9, 8.81, 0.28], [9.92, 8.32, 11.08]]}}, "density": {"method": "The volume that VASP's r²SCAN+rVV10 gave after the learned potential's quench.", "known_error": "It was 4% from the measured density (root mean square) in 45 oxide glasses and dense films.", "g_per_cm3": 6.98}, "thermal_conductivity": {"method": "Calculated by the harmonic theory of Allen and Feldman, in r²SCAN+rVV10 without spin, by our plane-wave PAW DFT code. That relaxed the cell's atoms again at its volume, to 0.003 eV/Å, and found its force constants by perturbation theory, at 500 eV and Γ. They were interpolated to 4×4×4 wavevectors, with the long-ranged forces of the Born charges. A mode's diffusivity sums its couplings to the others by the heat flux, and we gave that sum's delta function a Gaussian's standard deviation of 1 meV, which is four spacings of the lower half of the modes. The modes have Bose–Einstein statistics, and the structure is frozen at every temperature. Anharmonicity, the long free paths of sound waves, any electrons' heat and a film's interfaces are left out.", "known_error": "It usually reads low, and it failed its check on films. For about 55 bulk oxide glasses at room temperature, it gave a median 0.8 of the measured value, and 0.65 to 1.1 for eight in ten. About a quarter of those were measured as diffusivities, which we multiplied by our own heat capacities. For 19 oxide and nitride films the median was 0.8 too, but that range was 0.5 to 1.6, and it predicted the changes between one laboratory's films no better than assuming none. In–Zn and In–Ga–Zn oxides read 0.45 to 0.75, and no oxide of Hf or Zr could be checked. Other temperatures are nearly unchecked, and the cold values can be much lower still, as Si₃N₄'s was at 100 K.", "at_300_k_w_per_m_k": 0.61, "along_x_y_and_z_at_300_k_w_per_m_k": [0.654, 0.587, 0.589], "by_temperature_w_per_m_k": {"100 K": 0.336, "150 K": 0.439, "200 K": 0.513, "250 K": 0.569, "300 K": 0.61, "400 K": 0.665, "500 K": 0.698, "600 K": 0.719}}, "dielectric_response": {"method": "Perturbation theory in r²SCAN+rVV10 by our DFT code, on a shifted 2×2×2 mesh, with the ions' part from the harmonic modes at Γ. One soft mode can dominate that part in a cell.", "known_error": "These weren't themselves checked against measurements. In 356 oxide cells both constants were a median 2% above those of a method in VASP, whose static constant erred by about 25% against measured oxides. That one was 1.6 to 1.8 times too high for five of nine films with much La or Zr, and only 0.4 to 0.6 of the four highest measured constants, those of Nb₂O₅, SrTa₂O₆, LaLuO₃ and a bismuth borate.", "electronic_dielectric_constant": 3.98, "static_dielectric_constant": 19.1, "mean_born_charges_e": {"La": 4.52, "O": -2.42, "Ta": 5.86}}, "run_times": ["r²SCAN+rVV10 relaxation, perturbation theory with a field and Allen–Feldman sums in our DFT code (100 atoms): 660 s on 16 vCPUs (AMD EPYC)."]}